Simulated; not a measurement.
{"material": "amorphous In₆₀Ga₁₇Zn₁₃W₁₀ oxide", "family": "amorphous oxide semiconductors", "design": {"base": "In", "second": "Zn", "second_percent": 13, "third": "Ga", "third_percent": 17, "fourth": "W", "fourth_percent": 10}, "nominal_atomic_percent": {"Ga": 6.58, "In": 23.21, "O": 61.32, "W": 3.87, "Zn": 5.03}, "method": "One cell of this glass, which learned potentials quenched from the melt and DFT then relaxed. One cell's values scatter about the glass's. Springs kept the hot anions from pairing. So fast a quench leaves more disorder than a real glass has, and the composition may really crystallise or unmix. VASP then calculated the cells in r²SCAN+rVV10 at one k-point, without spin. A cell counts as relaxed if no force is over 0.15 eV/Å. A learned potential proposes how the ions follow a strain or a field, and directions in which it slides are pinned. That can leave one cell's modulus a fifth too high. The moduli are Voigt's averages, an upper bound. Neighbours are counted within 1.32 times the cation's usual distance to its three nearest anions, and their means are over the cations. The mean bond length averages each kind of bond's median. The formation energy is from the elements' crystals and molecules, whose runs had their own cutoff and k-meshes, with no correction. The electrons' responses are plain r²SCAN's. The spectrum is of independent electrons on a finer mesh, with the empty bands raised by HSE06's shift. Tauc's line is fitted where α is 30,000 to 200,000 per cm, and no gap is given where it ends well below the cells' lowest transitions. The index is at 633 nm, from ε∞ in a finite field, with that spectrum's dispersion.", "check_against_measurements": {"summary": "Against measurements on dense films and bulk glasses of oxides and oxynitrides, this method's mean error, and its root-mean-square error in a change, were: density 1% low and 5% (45 cases); Young's modulus 18% low and 21% (29 cases); index 1% high and 3% (34 cases); dielectric constant κ 3% low and 37% (76 cases); Tauc gap 13% low and 23% (31 cases, and 1 with no value). Over amorphous materials of all sorts, they were 1% high and 2% for 50 bond lengths, and 1% high and 13% for 53 coordination numbers. No formation energy or thermal conductivity was compared.", "properties": {"density": {"bar": "met", "least_change_taken_as_resolved": "12%"}, "Young's modulus": {"bar": "missed, with an error in a change of 21% (23% among films), against a bar of 11% and 64% for predicting no change", "least_change_taken_as_resolved": "26%"}, "refractive index": {"bar": "missed, with an error in a change of 4.1% among films, against a bar of 3.5% and 19% for predicting no change", "least_change_taken_as_resolved": "7%"}, "dielectric constant κ": {"bar": "missed, with an error in a change of 37% (45% among films), against a bar of 15% and 90% for predicting no change", "least_change_taken_as_resolved": "57%"}, "mean bond length": {"bar": "missed, with an error in a change of 2.7% among films, against a bar of 2% and 22% for predicting no change", "least_change_taken_as_resolved": "4%"}, "mean coordination number": {"bar": "missed, with an error in a change of 13% (15% among films), against a bar of 10% and 69% for predicting no change", "least_change_taken_as_resolved": "17%"}}}, "atoms_in_the_cell": {"Ga": 7, "In": 23, "O": 62, "W": 4, "Zn": 5}, "density_g_per_cm3": 6.671, "youngs_modulus_gpa": 103.478, "mean_coordination": 5.385, "mean_bond_length_angstrom": 2.084, "formation_energy_ev_per_atom": -1.879, "bulk_modulus_gpa": 101.537, "shear_modulus_gpa": 38.897, "failures": [], "structure_from_the_learned_potential": {"cubic_cell_side_angstrom": 10.911, "positions_angstrom": {"Ga": [[8.142, 5.027, 7.22], [3.578, 2.367, 5.773], [6.706, 3.918, 2.531], [0.145, 4.959, 2.859], [9.289, 3.34, 4.487], [0.676, 1.542, 3.786], [0.249, 9.454, 9.018]], "In": [[6.473, 6.752, 5.361], [8.093, 10.262, 10.752], [8.576, 8.752, 7.659], [10.74, 9.711, 2.903], [3.285, 10.816, 3.931], [10.491, 4.142, 9.049], [6.459, 3.096, 5.67], [5.495, 1.4, 8.487], [7.799, 5.854, 10.476], [8.192, 9.613, 4.74], [0.455, 9.874, 6.184], [10.427, 2.116, 0.903], [5.634, 8.966, 2.653], [5.045, 6.22, 0.568], [1.988, 4.474, 0.148], [2.73, 7.2, 3.314], [10.501, 6.749, 5.878], [2.778, 8.937, 0.665], [0.866, 3.72, 6.134], [8.743, 1.243, 7.672], [3.414, 3.77, 3.249], [4.842, 4.682, 8.464], [7.313, 0.86, 2.571]], "O": [[5.713, 3.114, 9.751], [7.162, 8.599, 9.313], [4.921, 2.854, 4.391], [7.735, 2.675, 3.739], [4.981, 4.691, 2.071], [6.947, 7.028, 1.064], [7.407, 0.978, 9.371], [1.958, 5.283, 2.622], [10.048, 6.34, 2.042], [10.835, 4.036, 0.183], [10.843, 5.145, 7.276], [1.097, 10.758, 8.053], [8.473, 6.749, 6.611], [3.383, 1.213, 9.175], [6.267, 10.584, 4.0], [6.317, 5.071, 6.749], [8.5, 3.477, 6.269], [1.35, 6.481, 0.273], [2.495, 1.878, 3.801], [3.414, 10.592, 1.702], [1.715, 3.448, 9.113], [1.151, 10.607, 4.43], [4.164, 8.328, 10.034], [9.295, 10.49, 6.491], [9.09, 10.87, 3.408], [8.623, 1.237, 0.799], [0.996, 1.18, 10.442], [5.176, 10.117, 8.269], [10.352, 4.993, 4.591], [4.006, 0.521, 5.784], [9.745, 8.938, 1.125], [10.613, 2.201, 5.199], [0.566, 0.716, 2.104], [8.446, 4.59, 8.961], [2.557, 8.578, 6.833], [3.891, 8.866, 3.979], [10.181, 8.51, 4.731], [4.09, 7.634, 1.709], [10.729, 8.302, 7.539], [0.996, 8.836, 10.512], [2.887, 2.908, 1.229], [6.099, 2.292, 1.617], [6.916, 8.957, 6.32], [2.69, 4.028, 5.292], [9.696, 6.9, 10.213], [7.187, 7.957, 3.752], [5.936, 6.321, 9.431], [1.944, 2.022, 6.912], [10.576, 3.17, 2.791], [1.676, 6.707, 5.211], [7.248, 5.227, 3.866], [4.953, 7.524, 7.263], [6.816, 1.243, 6.708], [9.429, 9.993, 9.219], [3.04, 5.787, 7.672], [7.769, 4.27, 0.945], [3.84, 4.951, 10.373], [6.662, 10.131, 1.272], [10.464, 2.179, 8.326], [4.327, 6.524, 4.995], [4.703, 2.945, 7.214], [1.24, 8.283, 2.176]], "W": [[3.131, 6.974, 6.361], [1.711, 1.604, 8.731], [5.411, 8.424, 8.762], [10.755, 7.426, 0.647]], "Zn": [[7.334, 2.548, 10.829], [4.69, 3.144, 0.507], [5.735, 10.612, 5.937], [7.974, 6.534, 2.629], [2.301, 1.086, 1.104]]}}, "structure_relaxed_by_dft": {"cubic_cell_side_angstrom": 10.886, "positions_angstrom": {"Ga": [[8.144, 5.003, 7.213], [3.563, 2.362, 5.762], [6.706, 3.914, 2.527], [0.138, 4.939, 2.825], [9.263, 3.331, 4.471], [0.67, 1.524, 3.784], [0.248, 9.45, 8.995]], "In": [[6.456, 6.716, 5.35], [8.066, 10.242, 10.723], [8.561, 8.726, 7.658], [10.704, 9.685, 2.888], [3.301, 10.795, 3.919], [10.475, 4.152, 9.057], [6.448, 3.069, 5.658], [5.48, 1.39, 8.461], [7.789, 5.856, 10.454], [8.162, 9.603, 4.748], [0.475, 9.838, 6.165], [10.399, 2.1, 0.897], [5.618, 8.929, 2.65], [5.04, 6.211, 0.578], [1.997, 4.486, 0.167], [2.716, 7.183, 3.315], [10.469, 6.738, 5.857], [2.775, 8.911, 0.666], [0.863, 3.733, 6.11], [8.738, 1.242, 7.639], [3.418, 3.767, 3.24], [4.841, 4.673, 8.439], [7.276, 0.855, 2.566]], "O": [[5.716, 3.118, 9.713], [7.158, 8.582, 9.314], [4.91, 2.831, 4.377], [7.705, 2.655, 3.735], [4.986, 4.701, 2.09], [6.93, 7.02, 1.074], [7.394, 0.98, 9.34], [1.953, 5.265, 2.58], [10.021, 6.338, 2.019], [10.815, 4.044, 0.219], [10.783, 5.136, 7.262], [1.107, 10.749, 8.024], [8.445, 6.735, 6.598], [3.38, 1.22, 9.159], [6.223, 10.559, 3.995], [6.309, 5.043, 6.74], [8.491, 3.442, 6.27], [1.364, 6.493, 0.226], [2.493, 1.876, 3.79], [3.421, 10.567, 1.692], [1.715, 3.467, 9.108], [1.163, 10.567, 4.41], [4.159, 8.298, 10.016], [9.292, 10.461, 6.47], [9.057, 10.852, 3.401], [8.595, 1.227, 0.802], [0.996, 1.189, 10.426], [5.167, 10.088, 8.262], [10.326, 4.986, 4.57], [3.973, 0.505, 5.797], [9.698, 8.922, 1.101], [10.589, 2.188, 5.206], [0.558, 0.696, 2.094], [8.422, 4.557, 8.964], [2.511, 8.549, 6.826], [3.88, 8.84, 3.988], [10.143, 8.487, 4.706], [4.072, 7.61, 1.714], [10.706, 8.272, 7.535], [0.989, 8.854, 10.505], [2.896, 2.911, 1.229], [6.086, 2.294, 1.599], [6.89, 8.932, 6.337], [2.687, 4.041, 5.269], [9.674, 6.888, 10.155], [7.168, 7.937, 3.757], [5.936, 6.33, 9.388], [1.937, 2.044, 6.894], [10.534, 3.145, 2.785], [1.661, 6.684, 5.192], [7.277, 5.21, 3.874], [4.928, 7.5, 7.224], [6.805, 1.22, 6.683], [9.408, 10.005, 9.188], [3.02, 5.767, 7.668], [7.774, 4.265, 0.942], [3.85, 4.948, 10.35], [6.627, 10.103, 1.266], [10.444, 2.184, 8.339], [4.313, 6.484, 4.968], [4.692, 2.94, 7.197], [1.226, 8.256, 2.162]], "W": [[3.124, 6.953, 6.353], [1.7, 1.619, 8.71], [5.408, 8.385, 8.74], [10.734, 7.426, 0.621]], "Zn": [[7.332, 2.547, 10.781], [4.691, 3.138, 0.492], [5.698, 10.559, 5.947], [7.994, 6.533, 2.631], [2.301, 1.095, 1.117]]}}, "run_times": ["melt and quench on the learned potential PET-MAD-S 1.6 (with VASP's single points, to correct its pressure), 6 runs (101 atoms): 3,037 to 5,455 s each on 16 vCPUs (AMD EPYC).", "r²SCAN+rVV10 relaxation in VASP, 6 runs (101 atoms): 5,068 to 9,346 s each on 16 vCPUs (AMD EPYC).", "r²SCAN response to a field in VASP, 4 runs (101 atoms): 2,997 to 4,389 s each on 16 vCPUs (AMD EPYC).", "r²SCAN+rVV10 force constants in VASP, 4 runs (101 atoms): 2,190 to 2,489 s each on 16 vCPUs (AMD EPYC).", "r²SCAN+rVV10 elastic constants in VASP, 6 runs (101 atoms): 2,777 to 5,103 s each on 16 vCPUs (AMD EPYC).", "HSE06 levels in VASP, 4 runs (101 atoms): 370 to 563 s each on 16 vCPUs (AMD EPYC).", "r²SCAN optical spectrum in VASP, 4 runs (101 atoms): 2,111 to 3,603 s each on 16 vCPUs (AMD EPYC)."]}